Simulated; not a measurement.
{"formula": "Ag2BO2F", "space_group": "Cmcm", "property": "electric field gradients and quadrupole couplings", "method": {"name": "r²SCAN", "program": "dft", "known_error": "In our tests on 74 crystals, 83 quadrupole couplings of various elements lay typically 10% from the measured ones, and within 25% four times in five, though small ones can be far off."}, "notes": ["The gradients are for atoms at rest. Vzz is the tensor's principal value of largest size. A coupling is the size of eQVzz/h, for the isotope's tabulated quadrupole moment Q (Stone, IAEA, INDC(NDS)-0833, 2021).", "The remaining notes are on the crystal's structure and ground state.", "r²SCAN puts Cu's and Ag's filled d levels too high, so such a compound's gap is typically 0.8 to 1.5 eV too narrow, and can close."], "values": {"sites": {"Ag": {"Vzz_1e21_V_per_m2": -17.8, "asymmetry": 0.04}, "B": {"Vzz_1e21_V_per_m2": 2.28, "asymmetry": 0.76, "Vzz_axis": "along c", "isotope": "11B", "quadrupole_coupling_size_MHz": 2.24, "highest_NQR_line_MHz": 1.22}, "O": {"Vzz_1e21_V_per_m2": 6.45, "asymmetry": 0.25, "isotope": "17O", "quadrupole_coupling_size_MHz": 4.0, "highest_NQR_line_MHz": 1.18}, "F": {"Vzz_1e21_V_per_m2": 14.1, "asymmetry": 0.33}}}, "structure": {"cell": {"a": 10.255, "b": 6.359, "c": 5.528}, "sites": [["Ag", "8g", 0.2227, 0.0675, 0.25], ["B", "4c", 0, 0.6891, 0.25], ["O", "8g", 0.1177, 0.7819, 0.25], ["F", "4c", 0, 0.4713, 0.25]], "relaxed_in": "r²SCAN", "starting_structure": "a calculated one from the Alexandria database"}, "ground_state": {"method": "r²SCAN", "program": "dft", "energy_above_hull_meV_per_atom": 89, "magnetic_order": "none"}, "notes_on_the_results": {"notes": ["By Löwdin's projections, B's p orbital along the axis of Vzz holds 0.54 electrons, and the two across it 0.60 each on average. These counts move charge from anions to cations, so they compare only between sites with like neighbours, and to about 0.03 electron. In our tests an imbalance of under 0.2 electron followed the gradient poorly."]}, "run_times": {"this_property": ["r²SCAN single point with electric field gradients (12 atoms, 216 k-points): 10 s on 4 vCPUs (AMD EPYC).", "r²SCAN single point (12 atoms, 216 k-points): 18 s on 4 vCPUs (AMD EPYC).", "Together these used 1.9 vCPU-minutes."]}}